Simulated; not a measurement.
{"property": "how strain changes a point defect's energies", "host": "rock-salt TiN", "formula": "TiN", "defect": "Li on a site of Ti", "symbol": "Li_Ti", "method": "Plane-wave PAW DFT, in a supercell of 128 sites with 6×6×6 k-points, Methfessel–Paxton smearing of 0.2 eV and the defect's own symmetry, at 0 K and without vibrations, dispersion or spin–orbit coupling. It started on that site and was rattled and relaxed, and no other site was searched. PBEsol relaxed the atoms to 0.005 eV/Å without strain, and to 0.01 at each strain of the series. r²SCAN and RPBE each moved the atoms again, without strain. Each method has its own lattice and elastic constants, and its cutoff's middle is 510 eV in PBEsol, 570 eV in r²SCAN and 510 eV in RPBE. Each relaxed cell was searched for lower electronic states of that symmetry. A strained one starts from the unstrained structure and magnetic order, so another form may come lower under strain. Dipoles come from the stress less the perfect supercell's, averaged over the defect's own symmetry.", "known_error": "On about 4×4×4 k-points the main method (PBEsol, or RPBE in Fe, Co and Ni) missed 63 measured volumes of solutes and vacancies in elemental metals by just over 25% of their mean size on average, with every clear sign right, which narrowly fails a mark that was set beforehand. It was worst in iron and for both vacancies that were checked, whose contractions came out about twice the measured ones. No compound was checked. The series' departures from straight lines depend on the k-mesh, and are unsure.", "definitions": "Strain and stress are positive in tension. The conventional cell's a lies along x and its b in the plane of x and y, and tensors are listed as xx, yy, zz, yz, xz and xy. The elastic dipole is minus the formation energy's slope in the strain, with the atoms' chemical potentials fixed. The relaxation volume is that energy's slope in the pressure, where 1 Å³ is 6.24 meV/GPa. It's the crystal's change of volume at a fixed number of sites. An atom's listed neighbours are only its nearest, and may leave out bonds that are over about a tenth longer. Under biaxial strain the crystal is a film on the named plane with a free face, and under uniaxial stress a bar along the named direction with free sides, both by linear elasticity.", "notes": [], "host_crystal": {"space_group": "Fm-3m", "a_b_c_Å": {"PBEsol": [4.204, 4.204, 4.204], "r²SCAN": [4.232, 4.232, 4.232], "RPBE": [4.274, 4.274, 4.274]}, "volume_per_atom_Å3": {"PBEsol": 9.29, "r²SCAN": 9.47, "RPBE": 9.76}, "bulk_modulus_GPa": {"PBEsol": 301, "r²SCAN": 296, "RPBE": 262}, "elastic_constants_in_PBEsol_GPa": {"C11": 644, "C12": 129, "C44": 173}}, "structure_in_PBEsol": {"point_group_within_0.04_Å": "m-3m", "in_words": "One Li has 6 N at 2.12 Å, and lies on a site of Ti, which in the perfect crystal has 6 neighbours at a mean 2.10 Å.", "nearest_atoms_Å": ["Li 0.00 0.00 0.00", "N 2.12 0.00 0.00", "N 0.00 0.00 -2.12", "N 0.00 0.00 2.12", "N 0.00 -2.12 0.00", "N 0.00 2.12 0.00", "N -2.12 0.00 0.00"]}, "Bader_charges_and_volumes_in_PBEsol": "Li +0.87 e and 2.7 Å³; the perfect host's N -1.73 e and 10.8 Å³; the perfect host's Ti +1.73 e and 7.8 Å³", "elastic_dipole_eV": {"PBEsol": [-3.7, -3.7, -3.7, 0.0, 0.0, 0.0], "r²SCAN": [-3.9, -3.9, -3.9, 0.0, 0.0, 0.0], "RPBE": [-3.4, -3.4, -3.4, 0.0, 0.0, 0.0]}, "relaxation_volume_Å3": {"PBEsol": -2.0, "r²SCAN": -2.1, "RPBE": -2.1}, "slopes_of_the_formation_energy": {"meV_per_%_of_biaxial_strain": {"(0 0 1)": {"PBEsol": 60, "r²SCAN": 61, "RPBE": 52}}, "meV_per_%_of_strain_under_uniaxial_stress": {"[1 0 0]": {"PBEsol": 25, "r²SCAN": 25, "RPBE": 21}}}, "agreement_of_the_methods": "Each of the defect's volumes and slopes has 3 methods. Of the 3 that aren't close to zero, they agree on every sign, and their range is a median 15% of the largest size.", "series_in_PBEsol": {"hydrostatic_pressure": {"volume_change_%": [-1.5, 0.0, 1.5], "pressure_GPa": [4.67, 0.0, -4.36], "defect": {"change_in_formation_energy_meV": [-60, 0, 52], "mean_distance_from_Li_to_its_6_nearest_N_Å": [2.109, 2.125, 2.14]}}, "biaxial_strain_on_(0 0 1)": {"strain_%": [-2.0, -1.0, 0.0, 1.0, 2.0], "stress_GPa": [-16.43, -7.69, 0.0, 6.76, 12.67], "volume_change_per_unit_strain": 1.6, "defect": {"change_in_formation_energy_meV": [-161, -69, 0, 52, 86], "mean_distance_from_Li_to_its_6_nearest_N_Å": [2.093, 2.108, 2.125, 2.141, 2.158]}}, "uniaxial_stress_along_[1 0 0]": {"strain_%": [-1.0, 0.0, 1.0], "stress_GPa": [-6.35, 0.0, 5.67], "volume_change_per_unit_strain": 0.67, "defect": {"change_in_formation_energy_meV": [-28, 0, 21], "mean_distance_from_Li_to_its_6_nearest_N_Å": [2.118, 2.125, 2.132]}}}, "run_times": ["PBEsol relaxation, in the DFT code (128 atoms): 62 s on 32 vCPUs (AMD EPYC).", "PBEsol relaxation and search for lower states of the perfect supercell, in the DFT code (128 atoms): 64 s on 32 vCPUs (AMD EPYC).", "PBEsol relaxation and search for lower states, in the DFT code (128 atoms): 764 s on 32 vCPUs (Intel Xeon).", "PBEsol relaxations and searches for lower states under strain of the perfect supercell, in the DFT code, 3 runs (128 atoms): 137 to 483 s each on 32 vCPUs (AMD EPYC).", "PBEsol relaxations and searches for lower states under strain, in the DFT code, 3 runs (128 atoms): 382 to 1,160 s each on 32 vCPUs (AMD EPYC, Intel Xeon).", "r²SCAN relaxation and search for lower states of the perfect supercell, in the DFT code (128 atoms): 95 s on 32 vCPUs (AMD EPYC).", "r²SCAN relaxation and search for lower states, in the DFT code (128 atoms): 227 s on 32 vCPUs (AMD EPYC).", "RPBE relaxation and search for lower states of the perfect supercell, in the DFT code (128 atoms): 60 s on 32 vCPUs (AMD EPYC).", "RPBE relaxation and search for lower states, in the DFT code (128 atoms): 159 s on 32 vCPUs (Intel Xeon)."]}